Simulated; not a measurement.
{"formula": "Ca4SeS3", "space_group": "P4/mmm", "property": "refractive index and optical absorption", "method": {"name": "r²SCAN by independent particles, moved to HSE06's gap, without excitons, local fields, phonons or spin–orbit coupling", "program": "dft", "known_error": "In our tests on 54 crystals with direct gaps over 1.2 eV, it missed the refractive index measured below the gap by 3% on average, while Abbe numbers were about a quarter too high, and absorption near the edge was often only half the measured."}, "notes": ["The onsets share the error of HSE06's gap. In our tests on 150 semiconductors to which it gave 1 to 4 eV, HSE06 missed the measured gap by 0.3 eV on average, and was up to about 1 eV too narrow in ionic ones.", "The remaining notes are on the crystal's structure and ground state.", "The gap in r²SCAN is typically 20 to 30% too narrow, by our tests."], "caution": "Some of these results are doubtful; see the notes after them.", "structure": {"cell": {"a": 4.073, "c": 11.509}, "sites": [["Ca", "1a", 0, 0, 0], ["Ca", "1b", 0, 0, 0.5], ["Ca", "2h", 0.5, 0.5, 0.2552], ["Se", "1c", 0.5, 0.5, 0], ["S", "1d", 0.5, 0.5, 0.5], ["S", "2g", 0, 0, 0.2524]], "relaxed_in": "r²SCAN", "starting_structure": "a calculated one from the Open Quantum Materials Database"}, "values": {"refractive_index_at_long_wavelengths": 2.16, "electronic_permittivity": 4.66, "refractive_index_at_589_nm": 2.25, "refractive_index_at_589_nm_by_polarisation": {"across c": 2.25, "along c": 2.24}, "birefringence_at_long_wavelengths": 0.001, "birefringence_at_589_nm": 0.002, "abbe_number": 18, "onset_of_direct_absorption_at_1_per_μm_eV": 4.09, "onset_above_band_gap_eV": 0.86, "onset_of_direct_absorption_at_10_per_μm_eV": 4.23, "direct_absorption_at_589_nm_per_μm": 0, "efficiency_of_an_ideal_solar_cell_0.5_μm_thick_by_direct_absorption_percent": 0.4}, "ground_state": {"method": "r²SCAN", "program": "dft", "energy_above_hull_meV_per_atom": 10, "magnetic_order": "none"}, "notes_on_the_results": {"notes": ["Every transition is moved up by 0.56 eV, which makes the least direct gap 3.24 eV, as in HSE06. That is also its band gap.", "The transition across r²SCAN's least direct gap, at Γ, is weak: its Kane energy 2|p|²/m is 0.10 eV, as a mean over polarisations (0.15 across c and 0.00 along c). That is summed over the 2 transitions within about 0.03 eV of the lowest. The first transition at that point whose mean Kane energy is 1 eV or more lies 0.96 eV higher.", "Direct absorption that is under 1 per μm, but can still matter in a thick piece, begins at the least direct gap of 3.24 eV.", "Some polarisation reaches 1 per μm at 3.96 eV, and at 4.13 eV all of them do, a spread of 0.17 eV. By axis, it is first reached at 3.96 eV across c and 4.13 eV along c.", "Up to 10 eV, the mean ε₂, smoothed, has a peak of 7.4 at 7.2 eV.", "Spin–orbit coupling, which is left out, narrows the band gap by 0.08 eV, and may move the onsets by as much."]}, "run_times": {"this_property": ["HSE06 single point with band energies (8 atoms, 50 k-points, bands at 3 k-points): 15 s on 16 vCPUs (AMD EPYC).", "r²SCAN single point with independent-particle optics, 2 runs (8 atoms, 100 k-points): 9 s (1 k-point for the optics, 37 empty bands) and 1.8 min (56 empty bands) on 4 vCPUs (AMD EPYC).", "Together these used 12 vCPU-minutes."]}}